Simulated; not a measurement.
{"formula": "C13H15NO6", "space_group": "P-1", "property": "orbital make-up of the electronic states", "method": {"name": "r²SCAN+rVV10, with Löwdin's projections of the states", "program": "our DFT code", "known_error": "In our tests on 61 crystals, our DFT code and VASP agreed within 0.05 eV on a centre and 1 point on a share nine times in ten, but another choice of orbitals often changes a share by 10 to 60% of itself, and typically moves a centre by 0.1 eV, or by 0.3 for an early metal's d and 0.7 for a metal's p."}, "notes": ["Our DFT code projects the states on free atoms' orbitals, made orthogonal by Löwdin's method, and our own script averages over energy, so counts and shares are approximate.", "A shell's centre is the mean energy of the middle 80% of its filled states, over all its element's atoms, and its marks are the means around their 10% and 90% points. Its count includes its share of the bonds, so a formally empty shell has one too.", "What a shell has below the lowest energy that is counted, as in the 2s bands of N, O and F, is left out, so its count can be short.", "Energies are from the valence-band top, and states are counted down to −12 eV. A shell may have gaps between its marks, so its centre is a mean and needn't be a level. Weight in a distant band can pull a mark far out, and the centre too.", "The shares of the highest filled and the lowest empty state are means over any states that are degenerate with them. Those within 0.3 eV can differ, since a flatter band nearby can outweigh that state.", "The rest of the states lies in shells that aren't named, such as most elements' outer s, or in no orbital, as between the atoms.", "The remaining notes are on the crystal's structure and ground state.", "In a crystal of molecules, the gap in r²SCAN+rVV10 was typically 35 to 45% narrower than by G₀W₀ in our tests."], "structure": {"cell": {"a": 5.433, "b": 11.339, "c": 11.871, "alpha": 63.13, "beta": 77.48, "gamma": 85.05}, "sites": [["C", "2i", 0.0262, 0.3442, 0.4764], ["C", "2i", 0.1274, 0.3436, 0.3507], ["C", "2i", 0.2223, 0.6522, 0.4833], ["C", "2i", 0.2174, 0.0665, 0.2741], ["C", "2i", 0.2486, 0.1858, 0.0342], ["C", "2i", 0.2822, 0.3283, 0.0119], ["C", "2i", 0.3312, 0.6511, 0.3589], ["C", "2i", 0.3192, 0.9855, 0.3812], ["C", "2i", 0.3224, 0.056, 0.7553], ["C", "2i", 0.3468, 0.0887, 0.1509], ["C", "2i", 0.4235, 0.9736, 0.8627], ["C", "2i", 0.4448, 0.6448, 0.9921], ["C", "2i", 0.4502, 0.0752, 0.6333], ["H", "2i", 0.0176, 0.4074, 0.8939], ["H", "2i", 0.0384, 0.1147, 0.285], ["H", "2i", 0.0472, 0.169, 0.0456], ["H", "2i", 0.1583, 0.341, 0.5345], ["H", "2i", 0.1446, 0.1051, 0.7663], ["H", "2i", 0.1596, 0.3451, 0.089], ["H", "2i", 0.2346, 0.5172, 0.8701], ["H", "2i", 0.2196, 0.9688, 0.477], ["H", "2i", 0.2489, 0.6704, 0.2031], ["H", "2i", 0.3127, 0.4075, 0.8105], ["H", "2i", 0.3524, 0.6453, 0.5434], ["H", "2i", 0.3231, 0.9563, 0.9587], ["H", "2i", 0.349, 0.1761, 0.9483], ["H", "2i", 0.373, 0.138, 0.5489], ["H", "2i", 0.4404, 0.3327, 0.2428], ["O", "2i", -0.0035, 0.3508, 0.2763], ["O", "2i", 0.1738, 0.6885, 0.2788], ["O", "2i", 0.2874, 0.6257, 0.0943], ["O", "2i", 0.3759, 0.332, 0.3292], ["O", "2i", 0.3885, 0.6447, 0.8955], ["O", "2i", 0.4515, 0.3832, 0.666], ["N", "2i", 0.2091, 0.421, 0.8882]], "relaxed_in": "r²SCAN+rVV10", "starting_structure": "a measured one from the Crystallography Open Database"}, "values": {"filled_shells": {"C 2p": {"electrons_per_atom": 2.6, "centre_eV": -4.48, "lower_mark_eV": -8.6, "upper_mark_eV": -0.7}, "H 1s": {"electrons_per_atom": 0.6, "centre_eV": -5.7, "lower_mark_eV": -9.5, "upper_mark_eV": -2.5}, "O 2p": {"electrons_per_atom": 4.6, "centre_eV": -3.47, "lower_mark_eV": -7.7, "upper_mark_eV": -0.8}, "N 2p": {"electrons_per_atom": 3.9, "centre_eV": -7.14, "lower_mark_eV": -9.1, "upper_mark_eV": -3.8}}, "shares_within_0.3_eV_of_the_valence_band_top_percent": {"C 2p": 93, "O 2p": 5, "H 1s": 2, "the rest": 1}, "shares_within_0.3_eV_of_the_conduction_band_bottom_percent": {"C 2p": 69, "O 2p": 28, "the rest": 3}, "shares_of_the_highest_filled_state_percent": {"C 2p": 93, "O 2p": 5, "H 1s": 2, "the rest": 1}, "shares_of_the_lowest_empty_state_percent": {"C 2p": 68, "O 2p": 28, "H 1s": 1, "the rest": 4}}, "ground_state": {"method": "r²SCAN+rVV10", "program": "our DFT code", "energy_above_hull_meV_per_atom": 164, "magnetic_order": "none"}, "notes_on_the_results": {"notes": ["The remaining notes are on the crystal's structure and ground state.", "Its volume ends 6% smaller than in the measured structure from which it began. The calculation leaves out thermal and zero-point expansion."]}, "run_times": {"this_property": ["Our DFT code, r²SCAN+rVV10 single point with density of states (70 atoms, 45 k-points, 396-point k-mesh for the density of states): 2.2 min on 16 vCPUs (AMD EPYC)."]}}